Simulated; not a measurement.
{"formula": "MgHf2C", "space_group": "R-3m", "property": "electric field gradients and quadrupole couplings", "method": {"name": "r²SCAN", "program": "dft", "known_error": "In our tests on 74 crystals, 83 quadrupole couplings of various elements lay typically 10% from the measured ones, and within 25% four times in five, though small ones can be far off."}, "notes": ["The gradients are for atoms at rest. Vzz is the tensor's principal value of largest size. A coupling is the size of eQVzz/h, for the isotope's tabulated quadrupole moment Q (Stone, IAEA, INDC(NDS)-0833, 2021).", "Spin–orbit coupling is left out, which can move the gradients at and beside Hf. In our tests it moved some heavy elements' by next to nothing, and Bi's in Bi₂Se₃ by over half."], "caution": "Some of these results are doubtful; see the notes after them.", "values": {"sites": {"Mg": {"Vzz_1e21_V_per_m2": -2.17, "asymmetry": 0.0, "Vzz_axis": "along c", "isotope": "25Mg", "quadrupole_coupling_size_MHz": 10.5, "highest_NQR_line_MHz": 3.14}, "Hf": {"Vzz_1e21_V_per_m2": 16.2, "asymmetry": 0.0, "isotope": "177Hf", "quadrupole_coupling_size_MHz": 1323, "highest_NQR_line_MHz": 283}, "C": {"Vzz_1e21_V_per_m2": 0.19, "asymmetry": 0.0}}}, "structure": {"cell": {"a": 3.275, "c": 23.297}, "sites": [["Mg", "3a", 0, 0, 0], ["Hf", "6c", 0, 0, 0.2197], ["C", "3b", 0, 0, 0.5]], "relaxed_in": "r²SCAN", "starting_structure": "a calculated one from the Alexandria database"}, "ground_state": {"method": "r²SCAN", "program": "dft", "energy_above_hull_meV_per_atom": 29, "magnetic_order": "none"}, "notes_on_the_results": {"notes": ["At Hf and C, a coarser mesh of k-points may change the gradient by up to a quarter, or by 0.04 × 10²¹ V/m² where it is small."]}, "run_times": {"this_property": ["r²SCAN single point with electric field gradients, 2 runs (4 atoms): 16 s (15,125 k-points) and 17 s (6,272 k-points) on 16 vCPUs."]}}